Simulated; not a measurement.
{"step": "SiHI* → SiI* + H*", "face": "CoSi₂(111)", "about": "Part of a network of reactions for the thermal atomic layer deposition of CoSi2 on itself. The slab was cut from the crystal at rev-vdW-DF2's lattice (a = 5.349 Å), and is 10.7 Å thick, with its lowest 50% of atoms held and Si outermost. In rev-vdW-DF2 it had the lowest surface energy of 18 endings of 9 low-index faces that aren't polar, each in its smallest cell, at chemical potentials midway between those of the film's equilibria with its two neighbouring solids. In rev-vdW-DF2's tests of this slab with Cl, CO and an adatom, a finer k-mesh than the energies' moved an energy of adsorption by up to 0.02 eV (1.6%), a wider cell (where the site was the same) by 0.01 eV (1.2%), and more held layers by 0.09 eV (7.5%), where the percentages are of those energies' mean size.", "method": "Plane-wave PAW DFT in our DFT code. rev-vdW-DF2 made the structures and vibrations, from starts that learned potentials proposed, and r²SCAN+rVV10, optB88-vdW and RPBE are single points on those structures. optB88-vdW is close kin to rev-vdW-DF2, so their agreement shows little, and RPBE has no dispersion, so it binds large fragments too weakly. A star marks what is adsorbed. Each fragment is alone in its cell on a clean face, where a film that grows is crowded and rough. Energies are electronic, with no zero-point energy unless they say so. The slab is Co36Si72, with its lowest 54 atoms held, in a cell of 1.12 nm² by 27.5 Å, with a dipole correction. Its k-mesh is 2×2 shifted for structures and 3×3 shifted for energies, which are extrapolated from a Gaussian smearing of 0.2 eV. Each energy had a search for lower electronic states. rev-vdW-DF2's also tested for a magnet, and the other methods have spin only where it found one. Wavenumbers are with the slab held still, so by the reduced mass the stretch of a bond to one of its atoms is too low, by up to about half where that atom is much the lighter. Reactants and products are each at their lowest found, and apart, from runs that aren't among those timed here. Atoms count as bonded within 1.22 times the sum of their covalent radii plus 0.1 Å, and hollows of different stacking aren't told apart.", "search": "The learned potential PET-MAD began 18 scans and 40 guesses with the bonds half made, and refined the lowest, which it also tried at 24 other places. Another learned potential climbed from 32 copies of the lowest tops. DFT tried 4 of the lowest paths, and a lower one may exist. Moves between sites and conformers are taken to be faster than the step. One calculator jumped between all these structures, which is the likely cause of any warning on its trajectory's energy.", "known_errors": ["Against 15 barriers of small molecules on Ru, Rh, Ir and NiAl, derived from measurements (three are those of functionals that match molecular beams, one of them RPBE), the mean absolute error was 0.41 eV (46% of the mean size) in rev-vdW-DF2, 0.50 (55%) in r²SCAN+rVV10, 0.35 (39%) in optB88-vdW and 0.16 (18%) in RPBE. On average rev-vdW-DF2 put the 7 from the gas 0.56 eV (77%) too low, the 5 splittings on the surface 0.29 eV (31%) too low and the 3 recombinations 0.28 eV (22%) too high. In rev-vdW-DF2, 29 differences between them of over 0.2 eV (0.87 on average) were 58% off, and 86% had the right sign. So rev-vdW-DF2 missed our pass mark (0.2 eV and 25%, with differences under 50% off and 85% right in sign). RPBE met it. Trends between faces are barely tested. No measured case had a halogen, a precursor or a large ligand, or was on Mo or a silicide.", "A random 162 steps were searched again on PET-MAD alone, about three times as hard and from another seed. In rev-vdW-DF2 its top was over 0.1 eV lower (about 14% of a typical barrier) in 24, and that much higher in 11. Only 10 of the lower ones were converged saddles that lead to the products, and those were at most 0.5 eV lower.", "As a test of the program alone, VASP made r²SCAN+rVV10 single points on the same structures for 1099 steps of smaller fragments without spin. Its barriers differed from our DFT code's by a mean 0.004 eV (0.6% of their mean size), and by at most 0.03."], "outcome": "The top is a saddle that was converged on DFT's forces, with a negative curvature along its mode. DFT relaxations from its two sides gave the structures before and after it. Those could stop at 0.05 eV/Å, so either may be a shelf and no true minimum.", "top_above_the_reactants_eV": {"rev-vdW-DF2": 0.73, "r²SCAN+rVV10": 0.85, "optB88-vdW": 0.75, "RPBE": 0.86, "range": "0.13 eV, 16% of their mean size (0.12 eV without RPBE)"}, "reaction_energy_eV": {"rev-vdW-DF2": -0.14, "r²SCAN+rVV10": -0.4, "optB88-vdW": 0.02, "RPBE": -0.33, "range": "0.42 eV, 189% of their mean size (0.42 eV without RPBE)", "signs": "too near zero to tell"}, "rates": {"about": "By transition-state theory, at kT/h over the highest in free energy of the top and the two sides, with no tunnelling, diffusion or count of equivalent paths. Where two fragments meet, a constant is per site, and is to be multiplied by both coverages. The adsorbate's atoms vibrate harmonically on a rigid slab, with imaginary modes and those under 50 cm⁻¹ raised to that, which understates the entropy of what is loosely bound.", "°C": [200, 300, 400], "forward": {"rev-vdW-DF2_zero_point_change_to_the_top_eV": -0.07, "rev-vdW-DF2_prefactor_over_the_top_at_300_°C_per_s": "1.2e+13", "log10_rate_constant_per_s": {"rev-vdW-DF2": [6.0, 7.3, 8.2], "r²SCAN+rVV10": [4.7, 6.2, 7.3], "optB88-vdW": [5.8, 7.1, 8.1], "RPBE": [4.7, 6.2, 7.3], "range": [1.3, 1.1, 0.9], "range_without_RPBE": [1.3, 1.1, 0.9]}}, "backward": {"rev-vdW-DF2_zero_point_change_to_the_top_eV": -0.05, "rev-vdW-DF2_prefactor_over_the_top_at_300_°C_per_s": "2.0e+13", "log10_rate_constant_per_s": {"rev-vdW-DF2": [4.5, 6.1, 7.2], "r²SCAN+rVV10": [0.5, 2.8, 4.4], "optB88-vdW": [6.0, 7.3, 8.3], "RPBE": [1.2, 3.4, 4.9], "range": [5.5, 4.5, 3.9], "range_without_RPBE": [5.5, 4.5, 3.9]}}}, "in_rev-vdW-DF2": {"apart": {"SiHI*": "Si to 1 Co and 2 Si", "H*": "H to 1 Co and 1 Si", "SiI*": "Si to 3 Co and 4 Si"}, "along_the_path": {"before": {"eV_against_the_top_on_the_structures_mesh": -0.72, "parting_Si1–H2_Å": 1.5, "bonded": "Si to 1 Co and 2 Si"}, "top": {"eV_against_the_top_on_the_structures_mesh": 0.0, "parting_Si1–H2_Å": 2.26, "bonded": "Si to 1 Co and 2 Si; H to 1 Si; I to 1 Si"}, "after": {"eV_against_the_top_on_the_structures_mesh": -0.62, "parting_Si1–H2_Å": 3.28, "bonded": "Si to 1 Co and 2 Si; H to 1 Co and 1 Si; I to 1 Si"}}, "at_the_top": {"bonds_to_the_slab_Å": {"Si1–Co(s)": [2.29], "Si1–Si(s)": [2.5, 2.65], "H2–Si(s)": [1.55], "I3–Si(s)": [2.74]}, "own_bonds_Å": {"Si1–I3": 2.74}, "bader_charge_e": -0.48, "bader_charges_e": {"Si1": 0.42, "H2": -0.57, "I3": -0.33}, "work_function_eV": {"clean": 5.15, "with_it": 4.99}, "d_band_centre_of_the_bonded_atoms_when_clean_eV": -1.26, "largest_move_of_a_slab_atom_Å": 0.1, "wavenumbers_cm-1": "187i 28 33 79 177 218 272 437 1776", "structure_Å": "Si1 0.00 0.00 1.60; H2 -1.61 -1.59 1.61; I3 2.08 -1.36 2.76; Co(s) 0.37 -0.37 -0.62; Si(s) -1.55 -1.50 0.06; Si(s) 0.41 1.90 0.03; Si(s) 2.29 -1.45 0.03"}}, "run_times": ["a search for a fragment's poses with the learned potential PET-MAD (111 atoms): 325 s on 16 vCPUs (AMD EPYC).", "a search for a step's saddles with the learned potential PET-MAD (111 atoms): 1,686 s on 16 vCPUs (AMD EPYC).", "rev-vdW-DF2 search for a saddle and its ends in our DFT code, with the learned potential PET-MAD choosing the steps, 2 runs (111 atoms): 812 to 1,124 s each on 16 vCPUs (AMD EPYC).", "rev-vdW-DF2 relaxation of a slab in our DFT code (108 atoms): 32 s on 16 vCPUs (AMD EPYC).", "rev-vdW-DF2 single point on a slab in our DFT code, with a search for lower electronic states, 3 runs (108 to 111 atoms): 19 to 394 s each on 16 vCPUs (AMD EPYC).", "r²SCAN+rVV10 single point on a slab in our DFT code, with a search for lower electronic states, 2 runs (108 to 111 atoms): 115 to 200 s each on 16 vCPUs (AMD EPYC).", "optB88-vdW single point on a slab in our DFT code, with a search for lower electronic states, 2 runs (108 to 111 atoms): 45 to 99 s each on 16 vCPUs (AMD EPYC).", "RPBE single point on a slab in our DFT code, with a search for lower electronic states, 2 runs (108 to 111 atoms): 34 to 66 s each on 16 vCPUs (AMD EPYC).", "searches for saddles and their ends with a learned potential, and not DFT (111 atoms): 19 s on one shared H100.", "rev-vdW-DF2 force constants of an adsorbate by finite differences in our DFT code (111 atoms): 362 s on 16 vCPUs (AMD EPYC)."]}